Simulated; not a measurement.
{"formula": "La4BiSeS2", "space_group": "P2/m", "property": "orbital make-up of the electronic states", "method": {"name": "r²SCAN+rVV10, with Löwdin's projections of the states", "program": "our DFT code", "known_error": "In our tests on 61 crystals, our DFT code and VASP agreed within 0.05 eV on a centre and 1 point on a share nine times in ten, but another choice of orbitals often changes a share by 10 to 60% of itself, and typically moves a centre by 0.1 eV, or by 0.3 for an early metal's d and 0.7 for a metal's p."}, "notes": ["Our DFT code projects the states on free atoms' orbitals, made orthogonal by Löwdin's method, and our own script averages over energy, so counts and shares are approximate.", "A shell's centre is the mean energy of the middle 80% of its filled states, over all its element's atoms, and its marks are the means around their 10% and 90% points. Its count includes its share of the bonds, so a formally empty shell has one too.", "Energies are from the Fermi level, and states are counted down to −12 eV, or −17 for La 5d, Bi 6s, Bi 6p, Se 4p and S 3p. A shell may have gaps between its marks, so its centre is a mean and needn't be a level. Weight in a distant band can pull a mark far out, and the centre too.", "Densities of states are of both spins, and are converged to about 5%, except beside narrow peaks and in dips. Those at the Fermi level are averaged over about 0.1 eV, so beside a steep edge they take in its tail.", "The rest of the states lies in shells that aren't named, such as most elements' outer s, or in no orbital, as between the atoms. Most metals' empty p shells aren't projected on, so their neighbours' counts and shares take in part of that weight.", "The d shell of La is wide enough to take in part of the neighbours' states, so its weight in the filled states and at the Fermi level can be too high.", "The f shell of La is empty in the free atom, so its count is mixed in from other states, and its weight in the filled states and at the Fermi level depends much on the projection.", "These states are calculated without spin–orbit coupling, which would split Bi 6p and Se 4p."], "structure": {"cell": {"a": 7.461, "b": 4.31, "c": 7.544, "beta": 109.28}, "sites": [["La", "2m", 0.2512, 0, 0.729], ["La", "2n", 0.2678, 0.5, 0.2776], ["Bi", "1a", 0, 0, 0], ["Se", "1e", 0.5, 0.5, 0], ["S", "1f", 0, 0.5, 0.5], ["S", "1g", 0.5, 0, 0.5]], "relaxed_in": "r²SCAN+rVV10", "starting_structure": "a calculated one from the Alexandria database"}, "values": {"filled_shells": {"La 5d": {"electrons_per_atom": 2.1, "centre_eV": null, "lower_mark_eV": null, "upper_mark_eV": -0.4}, "La 4f": {"electrons_per_atom": 0.2, "centre_eV": -2.16, "lower_mark_eV": -4.8, "upper_mark_eV": -0.2}, "Bi 6s": {"electrons_per_atom": 1.5, "centre_eV": -10.8, "lower_mark_eV": -10.9, "upper_mark_eV": -10.6}, "Bi 6p": {"electrons_per_atom": 3.6, "centre_eV": -2.24, "lower_mark_eV": -3.2, "upper_mark_eV": -1.5}, "Se 4p": {"electrons_per_atom": 4.5, "centre_eV": -4.05, "lower_mark_eV": -4.9, "upper_mark_eV": -3.4}, "S 3p": {"electrons_per_atom": 4.5, "centre_eV": -4.65, "lower_mark_eV": -5.2, "upper_mark_eV": -3.8}}, "states_at_the_fermi_level_per_eV_per_atom": 0.45, "mean_states_per_eV_per_atom_in_ranges_from_the_fermi_level": {"−1.5 to 0 eV": 0.28, "−0.3 to 0 eV": 0.38, "0 to 0.3 eV": 0.45, "0 to 1.5 eV": 0.94}, "shares_at_the_fermi_level_percent": {"La 5d": 71, "La 4f": 16, "Bi 6p": 4, "S 3p": 2, "Se 4p": 1, "the rest": 6}, "states_at_the_fermi_level_per_eV_per_atom_of_its_element": {"La 5d": 0.64, "La 4f": 0.14, "Bi 6s": 0.002, "Bi 6p": 0.15, "Se 4p": 0.054, "S 3p": 0.043}}, "ground_state": {"method": "r²SCAN+rVV10", "program": "our DFT code", "energy_above_hull_meV_per_atom": 44, "magnetic_order": "none"}, "notes_on_the_results": {"notes": ["Part of La 5d lies far down, among the s bands, which pull its lower mark down to −8.9 eV, and can pull its centre too, which comes out at −3.03 eV, so neither is given as a value.", "Within 1.5 eV of the Fermi level the density of states, per eV and atom and averaged over about 0.1 eV, is highest (3.27) at the upper end of that range. Within 1.5 eV of the Fermi level it is lowest (0.10) at −1.20 eV."]}, "run_times": {"this_property": ["Our DFT code, r²SCAN+rVV10 single point with density of states (8 atoms, 200 k-points, 1,350-point k-mesh for the density of states): 36 s on 16 vCPUs (AMD EPYC)."]}}